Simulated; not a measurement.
{"formula": "Ba8Al10O5(BO3)12", "space_group": "P-1", "property": "surface energy and band edges", "of": {"face": "(0 1 0)", "termination": "half a plane of Ba2O2, with half a plane of Ba2O2 at 1.06 Å and B at 1.26 Å beneath it as cut"}, "method": {"name": "r²SCAN on a slab, with HSE06 for the band edges that are marked so", "program": "dft", "known_error": "In our tests on ten faces, ionisation energies were on average 0.4 eV off in HSE06 and 0.8 in r²SCAN, and up to 1.1 and 1.7 too low (MgO), and seven faces' affinities 0.3 and 0.4 eV off on average, and up to 0.9 and 1.2; the surface energy is untested."}, "notes": ["The band edges are the crystal's own, and leave out the face's states in the gap.", "The cut isn't flat, but goes round some atoms.", "The cut breaks 18.3 Ba–O (2.70 to 3.34 Å) and 4.1 Al–O (1.74 to 1.79 Å) bonds per nm², for the two new faces together.", "The slab is bare and stoichiometric. A learned potential (PET-OMat) chose its cut and starting positions, from which r²SCAN relaxed it, with its middle held. A reconstruction may have been missed.", "The remaining notes are on the crystal's structure and ground state.", "The gap in r²SCAN is typically 20 to 30% too narrow, by our tests."], "caution": "Some of these results are doubtful; see the notes after them.", "structure": {"cell": {"a": 9.255, "b": 9.823, "c": 11.109, "alpha": 76.17, "beta": 73.37, "gamma": 78.04}, "sites": [["Ba", "2i", 0.2764, 0.448, 0.8558], ["Ba", "2i", 0.2891, 0.5565, 0.443], ["Ba", "2i", 0.2897, 0.072, 0.4465], ["Ba", "2i", 0.3041, 0.9251, 0.8476], ["Al", "2i", 0.0481, 0.1605, 0.0073], ["Al", "2i", 0.0797, 0.292, 0.7068], ["Al", "2i", 0.0839, 0.7888, 0.7035], ["Al", "2i", 0.3696, 0.863, 0.2045], ["Al", "2i", 0.3973, 0.3659, 0.1866], ["B", "2i", 0.0605, 0.9243, 0.3369], ["B", "2i", 0.0685, 0.426, 0.3344], ["B", "2i", 0.3195, 0.151, 0.0915], ["B", "2i", 0.3823, 0.6585, 0.0601], ["B", "2i", 0.401, 0.2154, 0.6562], ["B", "2i", 0.4035, 0.7153, 0.645], ["O", "1a", 0, 0, 0], ["O", "2i", 0.0344, 0.562, 0.3595], ["O", "2i", 0.0372, 0.0622, 0.3529], ["O", "2i", 0.053, 0.6355, 0.6663], ["O", "2i", 0.0594, 0.1353, 0.6659], ["O", "2i", 0.0593, 0.2857, 0.8665], ["O", "2i", 0.0746, 0.7686, 0.8643], ["O", "2i", 0.2041, 0.8472, 0.3304], ["O", "2i", 0.214, 0.3568, 0.3209], ["O", "2i", 0.2408, 0.1173, 0.0185], ["O", "2i", 0.2741, 0.3138, 0.6346], ["O", "2i", 0.2756, 0.8153, 0.6274], ["O", "2i", 0.3243, 0.2898, 0.0887], ["O", "2i", 0.3624, 0.7981, 0.0747], ["O", "2i", 0.3814, 0.554, 0.1672], ["O", "2i", 0.3953, 0.0429, 0.1674], ["O", "2i", 0.4039, 0.6351, 0.939], ["O", "2i", 0.4217, 0.5838, 0.6215], ["O", "2i", 0.4371, 0.0916, 0.6162], ["O", "2i", 0.4831, 0.2482, 0.7308], ["O", "2i", 0.4957, 0.2475, 0.3013]], "relaxed_in": "r²SCAN", "starting_structure": "a calculated one from the Materials Project", "slab": {"atoms": 213, "thickness_A": 28.3, "surface_cell": {"a": 9.25, "b": 11.11, "gamma": 106.6}}}, "values": {"surface_energy_J_per_m2": 1.07, "ionisation_energy_eV": 4.78, "electron_affinity_eV": -0.35, "ionisation_energy_hse06_eV": 5.6, "electron_affinity_hse06_eV": -0.64, "gap_at_face_eV": 3.36, "filled_surface_states_above_valence_top_eV": 0.71, "empty_surface_states_below_conduction_bottom_eV": 1.07, "tensile_surface_stress_averaged_over_directions_N_per_m": 1.2, "outer_atoms_move_out_from_slab_middle_A": {"Ba": -0.13, "O": -1.5}}, "ground_state": {"method": "r²SCAN", "program": "dft", "energy_above_hull_meV_per_atom": 0, "magnetic_order": "none"}, "notes_on_the_results": {"notes": ["Relaxing moves O atoms by up to 2.2 Å, so the values are of a face that has rearranged, and may no longer end as it was cut.", "The lowest of the face's empty states lies only 0.72 eV under the vacuum level, and so may reach well outside the face."]}, "run_times": {"this_property": ["The learned potential PET-OMat, first guess at the structure, which DFT may not use (71 atoms): 28 s on 4 vCPUs (AMD EPYC).", "The learned potential PET-OMat, screening and relaxations of candidate slabs, 6 runs: from 10 s (at most 128 atoms) to 38 min (at most 200 atoms, 10 faces) on 16 vCPUs (AMD EPYC), summing to 58 min.", "r²SCAN relaxation in a fixed cell, 6 runs (4 k-points, cell with vacuum): from 49 s (71 atoms, 12 steps) to 2.5 min (213 atoms, 6 steps) on 16 vCPUs (AMD EPYC), summing to 9.4 min.", "r²SCAN single point, 12 runs: from 15 s (71 atoms, 24 k-points) to 1.9 min (213 atoms, 6 k-points, cell with vacuum) on 16 vCPUs (AMD EPYC), summing to 9.6 min.", "r²SCAN single point with band energies, 5 runs: from 12 s (71 atoms, 8 k-points, bands at 1 k-point) to 4.5 min (213 atoms, 6 k-points, bands at 14 k-points, cell with vacuum) on 16 vCPUs (AMD EPYC), summing to 11 min.", "HSE06 single point with band energies (71 atoms, 6 k-points, bands at 3 k-points): 40 s on 32 vCPUs (AMD EPYC).", "HSE06 single point, 3 runs (cell with vacuum): from 85 s (71 atoms, 4 k-points) to 4.3 min (142 atoms, 4 k-points) on 16 vCPUs (AMD EPYC), summing to 8.1 min.", "Together these used 26 vCPU-hours.", "These runs were for 3 cuts of its faces together."]}}